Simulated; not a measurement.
{"formula": "As2Te3", "space_group": "C2/m", "property": "relaxed structure and ground state", "method": {"name": "optB86b-vdW", "program": "VASP 6.6.1", "in_general": "The crystal is relaxed with density functional theory in VASP, a plane-wave PAW code, using optB86b-vdW, a nonlocal van der Waals functional, with spin. DFT starts from a learned potential's guess (PET-MAD or PET-OMat) where that lies near the starting structure, and from the starting structure too where the guess goes far. A few collinear magnetic orders are tried wherever a moment survives, and the relaxation keeps the starting symmetry unless such an order lowers it. All this is at 0 K, for perfectly ordered crystals, without zero-point energy, spin–orbit coupling or a Hubbard U. VASP gives the energies, forces and stresses, and our own optimiser moves the atoms and the cell, with the stress corrected for the finite cutoff.", "caveats": ["Spin–orbit coupling, which is left out, may narrow or close this gap. In our tests on 257 tellurides, pooled over methods from PBE and r²SCAN to hybrids and G₀W₀, it took 0.2 eV off the gap in the median, and up to 0.6."]}, "structure": {"cell": {"a": 14.34, "b": 4.064, "c": 9.868, "beta": 96.09}, "sites": [["As", "4i", 0.1155, 0, 0.4453], ["As", "4i", 0.299, 0, 0.8594], ["Te", "4i", 0.1237, 0, 0.9618], ["Te", "4i", 0.2808, 0, 0.3399], ["Te", "4i", 0.4701, 0, 0.7151]], "relaxed_in": "optB86b-vdW", "starting_structure": "a measured one from the Crystallography Open Database", "before_relaxation": {"space_group": "C2/m", "cell": {"a": 14.337, "b": 4.015, "c": 9.887, "beta": 95.06}, "sites": [["As", "4i", 0.1129, 0, 0.4404], ["As", "4i", 0.299, 0, 0.8592], ["Te", "4i", 0.1253, 0, 0.9637], ["Te", "4i", 0.278, 0, 0.3406], ["Te", "4i", 0.4711, 0, 0.7116]]}}, "values": {"volume_Å3_per_atom": 28.59, "density_g_per_cm3": 6.19, "formation_energy_eV_per_atom": -0.011, "band_gap_eV": 0.31, "least_direct_gap_eV": 0.43, "magnetic_order": "none"}, "measured": ["Measured at 300 K: a = 14.337 Å, b = 4.015 Å, c = 9.887 Å and β = 95.06° (Morin et al., Inorganic Chemistry 54, 9936, 2015; COD 9017478). The relaxed volume is 0.9% larger. In the measured cell, the relaxed fractional coordinates put every atom within 0.06 Å of its measured place."], "notes_on_the_results": {"notes": ["Relaxed As₂Te₃: space group C2/m, 10 atoms in the primitive cell, 28.59 Å³ per atom, 6.19 g/cm³", "Neighbours: As1 has 5 Te (1 at 2.69, 2 at 2.78 and 2 at 3.19 Å). As2 has 6 Te (1 at 2.81, 2 at 2.84 and 3 at 2.97 Å). Te1 has 3 As (1 at 2.81 and 2 at 2.84 Å). Te2 has 5 As (1 at 2.69, 2 at 2.97 and 2 at 3.19 Å). Te3 has 3 As (2 at 2.78 and 1 at 2.97 Å).", "The strongest bonds, judged by their lengths, form chains, and the shortest contact between those is As–Te at 3.19 Å.", "DFT ends in this structure both from the starting structure and from a learned potential's guess.", "Formation energy: −0.011 eV per atom, from grey As (space group R-3m) and trigonal Te (space group P3_121).", "Magnetism: no moments survive from a start with parallel spins.", "Band gap (optB86b-vdW): 0.31 eV, indirect, from a point near k = (0.04, 0, 0.27) to the zone-boundary point k = (1, 0, 0). The least direct gap is 0.43 eV, at a point near k = (0.08, 0, 0.27). Spin–orbit coupling, which is left out, may narrow or close this gap. In our tests on 257 tellurides, pooled over methods from PBE and r²SCAN to hybrids and G₀W₀, it took 0.2 eV off the gap in the median, and up to 0.6. Here k is in the reciprocal axes of the conventional cell."]}, "run_times": {"this_calculation": ["VASP, optB86b-vdW single point, 2 runs (10 atoms, 25 k-points, spin-polarised, light settings): 59 to 67 s each on 16 vCPUs.", "The learned potential PET-OMat, finite-difference Hessian to precondition DFT's relaxation, 5 runs (10 atoms): 8 to 9 s each on 4 vCPUs, summing to 42 s.", "VASP, optB86b-vdW relaxation, 5 runs (10 atoms): from 2.9 min (25 k-points, 5 steps) to 9.8 min (40 k-points, 10 steps) on 16 vCPUs, summing to 27 min.", "VASP, optB86b-vdW single point with band energies (10 atoms, 96 k-points, bands at 302 k-points): 5.7 min on 16 vCPUs (AMD EPYC).", "Together these used 9.3 vCPU-hours."]}}